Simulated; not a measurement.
{"formula": "Ba3CrU2O9", "space_group": "Cm", "property": "electric field gradients and quadrupole couplings", "method": {"name": "r²SCAN+U (U = 1 eV on Cr and 1 eV on uranium)", "program": "dft", "known_error": "In our tests on 74 crystals, none a known magnet or with a U, 83 quadrupole couplings lay typically 10% from the measured ones, but small ones can be far off, and in four salts with nearly degenerate d orbitals Fe's Mössbauer splittings were mostly 1.6 to 3 times too large."}, "notes": ["The gradients are for atoms at rest. Vzz is the tensor's principal value of largest size. A coupling is the size of eQVzz/h, for the isotope's tabulated quadrupole moment Q (Stone, IAEA, INDC(NDS)-0833, 2021). A site's number counts its element's sites in the structure's order.", "Spin–orbit coupling is left out, which can move the gradients at and beside U. In our tests it moved some heavy elements' by next to nothing, and Bi's in Bi₂Se₃ by over half.", "The gradients are those of the magnetic state, whose order, uneven filling of the orbitals or slight distortion can give a site a gradient or an asymmetry that the structure's symmetry forbids. Where it makes a site's atoms differ, the largest is given. An NQR line leaves out the hyperfine field of that order, which would split it.", "The remaining notes are on the crystal's structure and ground state.", "The ground state's moments on uranium are the spins alone, without the orbital moments that spin–orbit coupling brings. The real moments on uranium, and their order, may be quite different, or they may vanish.", "In our tests on oxides, the gap in r²SCAN with a U missed measured ones by 0.5 eV on average, and was about as often too wide as too narrow.", "With spin–orbit coupling a gap in r²SCAN+U is usually too narrow, so it needn't be nearer the real one than the gap without.", "r²SCAN+U can choose the wrong magnetic order, or give one to a crystal that really has none.", "With a U, an order of the d orbitals can distort a crystal far more than it really does."], "caution": "Some of these results are doubtful; see the notes after them.", "structure": {"cell": {"a": 10.438, "b": 6, "c": 7.415, "beta": 90.19}, "sites": [["Ba", "2a", 0, 0, 0], ["Ba", "2a", 0.3313, 0, 0.3151], ["Ba", "2a", 0.6648, 0, 0.6605], ["Cr", "2a", 0.6652, 0, 0.1556], ["U", "2a", 0.3325, 0, 0.8419], ["U", "2a", 0.9988, 0, 0.4741], ["O", "2a", 0.1622, 0, 0.6507], ["O", "2a", 0.5079, 0, 0.0021], ["O", "2a", 0.8274, 0, 0.3143], ["O", "4b", 0.0849, 0.2573, 0.3154], ["O", "4b", 0.2421, 0.2639, 0.001], ["O", "4b", 0.4174, 0.2525, 0.6493]], "relaxed_in": "r²SCAN+U (U = 1 eV on Cr and 1 eV on uranium)", "starting_structure": "a calculated one from the Alexandria database"}, "values": {"sites": {"Ba1": {"Vzz_1e21_V_per_m2": 2.94, "asymmetry": 0.0, "isotope": "137Ba", "quadrupole_coupling_size_MHz": 16.8, "highest_NQR_line_MHz": 8.39}, "Ba2": {"Vzz_1e21_V_per_m2": 2.56, "asymmetry": 0.19, "isotope": "137Ba", "quadrupole_coupling_size_MHz": 14.6, "highest_NQR_line_MHz": 7.34}, "Ba3": {"Vzz_1e21_V_per_m2": -3.02, "asymmetry": 0.21, "isotope": "137Ba", "quadrupole_coupling_size_MHz": 17.3, "highest_NQR_line_MHz": 8.69}, "Cr": {"Vzz_1e21_V_per_m2": 0.089, "asymmetry": 0.95, "isotope": "53Cr", "quadrupole_coupling_size_MHz": 0.324, "highest_NQR_line_MHz": 0.184}, "U1": {"Vzz_1e21_V_per_m2": null}, "U2": {"Vzz_1e21_V_per_m2": null}, "O1": {"Vzz_1e21_V_per_m2": -0.88, "asymmetry": 0.26, "Vzz_axis": "at 20° to its shortest bond (to U)", "isotope": "17O", "quadrupole_coupling_size_MHz": 0.547, "highest_NQR_line_MHz": 0.162}, "O2": {"Vzz_1e21_V_per_m2": 1.48, "asymmetry": 0.2, "Vzz_axis": "along its bonds to Cr and U", "isotope": "17O", "quadrupole_coupling_size_MHz": 0.916, "highest_NQR_line_MHz": 0.273}, "O3": {"Vzz_1e21_V_per_m2": 1.87, "asymmetry": 0.05, "Vzz_axis": "along its bonds to Cr and U", "isotope": "17O", "quadrupole_coupling_size_MHz": 1.16, "highest_NQR_line_MHz": 0.347}, "O4": {"Vzz_1e21_V_per_m2": 1.85, "asymmetry": 0.04, "Vzz_axis": "along its bonds to Cr and U", "isotope": "17O", "quadrupole_coupling_size_MHz": 1.15, "highest_NQR_line_MHz": 0.344}, "O5": {"Vzz_1e21_V_per_m2": 1.58, "asymmetry": 0.15, "Vzz_axis": "along its bonds to Cr and U", "isotope": "17O", "quadrupole_coupling_size_MHz": 0.977, "highest_NQR_line_MHz": 0.292}, "O6": {"Vzz_1e21_V_per_m2": -0.89, "asymmetry": 0.22, "Vzz_axis": "at 18° to its shortest bond (to U)", "isotope": "17O", "quadrupole_coupling_size_MHz": 0.552, "highest_NQR_line_MHz": 0.164}}}, "ground_state": {"method": "r²SCAN+U", "program": "dft", "energy_above_hull_meV_per_atom": 28, "magnetic_order": "ferrimagnetic"}, "notes_on_the_results": {"notes": ["In 10²¹ V/m², Vzz comes out as +10.2 (asymmetry 0.64) at U1 and +0.97 (asymmetry 0.78) at U2. That isn't given as a value, since the f shell may be partly filled, and this calculation can't be relied on for which of its orbitals are filled.", "By Löwdin's projections, O3's p orbital along the axis of Vzz holds 1.58 electrons, and the two across it 1.66 each on average; O4's p orbital along the axis of Vzz holds 1.58 electrons, and the two across it 1.66 each on average; O5's p orbital along the axis of Vzz holds 1.59 electrons, and the two across it 1.67 each on average. These counts move charge from anions to cations, so they compare only between sites with like neighbours, and to about 0.03 electron. In our tests an imbalance of under 0.2 electron followed the gradient poorly.", "Where the asymmetry is near 1, Vzz's sign and axis say little.", "The remaining notes are on the crystal's structure and ground state.", "The crystal's structure is within 0.1 Å of space group P3m1.", "The crystal's relaxation began in space group P-3m1 with 15 atoms in the primitive cell, and didn't keep that symmetry.", "Against the structure on which the magnetic orders were first compared, the lowest one's relaxation shifts atoms by up to 0.06 Å.", "The electrons with a U may settle in several states, and this is the lowest that a search found in this cell."]}, "run_times": {"this_property": ["r²SCAN+U single point with electric field gradients (15 atoms, 144 k-points, spin-polarised): 90 s on 16 vCPUs (Intel Xeon).", "r²SCAN+U single point (15 atoms, 144 k-points, spin-polarised): 65 s on 16 vCPUs (Intel Xeon).", "Together these used 41 vCPU-minutes."]}}